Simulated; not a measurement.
{"formula": "Pb3Bi2S6", "space_group": "C2/m", "property": "surface energy and band edges", "of": {"face": "(1 0 0)", "termination": "Pb, with half a plane of S at 0.76 Å, half a plane of S at 1.24 Å, S at 1.93 Å and PbBi at 2.53 Å beneath it as cut"}, "method": {"name": "r²SCAN+rVV10 on a slab", "program": "dft"}, "notes": ["The cut isn't flat, but goes round some atoms.", "The cut breaks 18.8 Pb–S (2.98 to 3.23 Å) and 2.3 Bi–S (3.06 Å) bonds per nm², for the two new faces together.", "The slab is bare and stoichiometric. A learned potential (PET-OMat) chose its cut and starting positions, from which r²SCAN+rVV10 relaxed it.", "The values leave out spin–orbit coupling.", "The remaining notes are on the crystal's structure and ground state.", "The ground state's two gaps alone don't show whether spin–orbit coupling has inverted the bands.", "Without spin–orbit coupling, the gap in r²SCAN+rVV10 of a compound of Pb, Bi or Po can be far wider than the real one, as it is in PbTe and Bi₂Te₃.", "With spin–orbit coupling a gap in r²SCAN+rVV10 is usually too narrow, unless the bands are inverted, so it needn't be nearer the real one than the gap without."], "caution": "Some of these results are doubtful; see the notes after them.", "structure": {"cell": {"a": 13.523, "b": 4.074, "c": 20.939, "beta": 92.71}, "sites": [["Pb", "4i", 0.0775, 0, 0.3643], ["Pb", "4i", 0.1742, 0, 0.7639], ["Pb", "4i", 0.3643, 0, 0.0456], ["Bi", "4i", 0.0959, 0, 0.1352], ["Bi", "4i", 0.3589, 0, 0.4506], ["S", "2a", 0, 0, 0], ["S", "2c", 0, 0, 0.5], ["S", "4i", 0.1829, 0, 0.2504], ["S", "4i", 0.266, 0, 0.8977], ["S", "4i", 0.2697, 0, 0.5822], ["S", "4i", 0.4356, 0, 0.3358], ["S", "4i", 0.464, 0, 0.1637]], "relaxed_in": "r²SCAN+rVV10", "starting_structure": "a calculated one from the Materials Project", "slab": {"atoms": 44, "thickness_A": 13.5, "surface_cell": {"a": 4.07, "b": 20.94, "gamma": 90.0}}}, "values": {"surface_energy_J_per_m2": null, "ionisation_energy_eV": null, "electron_affinity_eV": null}, "ground_state": {"method": "r²SCAN+rVV10", "program": "dft", "energy_above_hull_meV_per_atom": 4, "magnetic_order": "none"}, "notes_on_the_results": {"notes": ["More than 3.5 Å below the face, neighbouring atoms move 0.7 Å against each other as the slab relaxes, so it may no longer be a piece of this crystal. So its figures are unreliable, and none is given as a value."], "on_the_method": {"known_error": "None applies, since it gives no value."}}, "run_times": {"this_property": ["The learned potential PET-OMat, first guess at the structure, which DFT may not use (22 atoms): 8 s on 4 vCPUs (Intel Xeon).", "The learned potential PET-OMat, screening and relaxations of candidate slabs, 4 runs: from 7 s (at most 128 atoms) to 6.0 min (at most 128 atoms, 15 faces) on 16 vCPUs, summing to 8.4 min.", "r²SCAN+rVV10 single point, 10 runs: from 19 s (22 atoms, 16 k-points, cell with vacuum) to 5.0 min (198 atoms, 6 k-points, cell with vacuum) on 16 vCPUs, summing to 15 min.", "r²SCAN+rVV10 relaxation in a fixed cell, 5 runs (cell with vacuum): from 31 s (22 atoms, 36 k-points, 6 steps) to 6.8 min (198 atoms, 4 k-points, 7 steps) on 16 vCPUs, summing to 13 min.", "r²SCAN+rVV10 single point with band energies, 4 runs: from 14 s (22 atoms, 40 k-points, bands at 1 k-point) to 12 min (198 atoms, 6 k-points, bands at 10 k-points, cell with vacuum) on 16 vCPUs (Intel Xeon), summing to 16 min.", "HSE06 single point with band energies (22 atoms, 20 k-points, bands at 2 k-points): 91 s on 32 vCPUs (Intel Xeon).", "HSE06 single point (22 atoms, 16 k-points, cell with vacuum): 85 s on 16 vCPUs (Intel Xeon).", "Together these used 15 vCPU-hours.", "These runs were for 3 cuts of its faces together."]}}